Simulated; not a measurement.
{"formula": "Hf2MoAl", "space_group": "P4/mmm", "property": "optical response and colour of a metal", "method": {"name": "r²SCAN", "program": "dft", "known_error": "In our tests on 21 metals, its reflectance near 633 nm missed the measured one by 4 percentage points in the median, but by 19 to 28 in copper, TiN and AuAl₂, and in an earlier test by 38 in VN."}, "notes": ["The spectrum is that of independent particles, without local fields or spin–orbit coupling. The free electrons' damping isn't calculated, but taken as 0.1 eV. The transitions between bands are smeared by 0.1 eV, and their lifetimes, which would smooth peaks and dips, are left out.", "A reflectance is a flat surface's at normal incidence, and the colour is that of its mirror reflection in daylight. They and ε are means over polarisations. The film is free-standing and has that mean ε, and the sunlight is AM1.5G. The sphere is far smaller than the wavelength, and a value for a range is a mean over photon energy. The dip is the lowest clear local minimum from 390 to 750 nm, and its place is only rough.", "The lowest plasmon is taken as the first energy at which ε₁ rises through zero with an ε₂ under 2, or under 5 if that zero is sharp. The strongest peak of energy loss can lie far higher. Over 8 eV ε₁ often grazes zero, so the plasmon can be many eV wide, and another zero could have counted. Its energy hasn't been tested against measurement."], "caution": "The crystal's structure or ground state is in some doubt; see the notes after the results.", "values": {"unscreened_plasma_energy_of_free_electrons_eV": 4.32, "least_unscreened_plasma_energy_over_polarisations_eV": 3.52, "polarisation_of_plasmon_and_onset": "across c", "lowest_plasmon_eV": 19.02, "interband_onset_eV": null, "reflectance_percent": {"450 nm": 54, "550 nm": 50, "633 nm": 48, "650 nm": 49}, "permittivity_at_633_nm": {"ε1": 10, "ε2": 19}, "dip_in_reflectance": {"wavelength_nm": 600, "reflectance_percent": 48}, "interband_ε2": {"0.5 eV": 38, "0.75 eV": 27, "1 eV": 20, "1.25 eV": 19, "1.5 eV": 19, "2 eV": 19, "3 eV": 25, "5 eV": 9.4}, "colour_CIELAB": {"L*": 76, "a*": 1, "b*": -4, "C*": 4}, "sunlight_absorbed_by_an_opaque_piece_percent": 47, "daylight_through_a_10_nm_film_percent": 20, "width_of_hyperbolic_range_eV": 0.0, "absorption_of_a_small_sphere_in_water_um2_per_um3": {"400 to 700 nm": 8.7, "700 to 1350 nm": 5.2}, "mean_interband_ε2_from_800_to_2500_nm": 23}, "structure": {"cell": {"a": 3.409, "c": 6.399}, "sites": [["Hf", "2g", 0, 0, 0.2374], ["Mo", "1c", 0.5, 0.5, 0], ["Al", "1d", 0.5, 0.5, 0.5]], "relaxed_in": "r²SCAN", "starting_structure": "a calculated one from the Open Quantum Materials Database"}, "ground_state": {"method": "r²SCAN", "program": "dft", "energy_above_hull_meV_per_atom": 0, "magnetic_order": "none"}, "notes_on_the_results": {"notes": ["The free electrons' plasma energy is 4.32 eV (4.7 across c and 3.5 along c). The plasmon is given for light polarised across c, where the crystal conducts best. That polarisation's ε₁ first rises through zero at 1.05 eV, but with an ε₂ of 22 that is too damped to count as a plasmon. The lowest zero that is sharp, or has little loss, is the plasmon at 19.02 eV.", "Up to 8 eV, the mean ε₂ of the transitions between bands has a local peak of 27 at 2.8 eV. For light polarised across c, the ε₂ of the transitions between bands is already over 1 at 0.3 eV, the lowest energy that is looked at, so no onset is given. A clear window, in which it stays under 1 just above the plasmon, is looked for only where the plasmon lies under 5 eV.", "The absorption of a small sphere of it in water has no strong, clear peak between 0.5 and 5 eV, but rises to 51 μm² per μm³ by 5 eV. The sphere's plasmon needs ε₁ near −3.5 and a small ε₂.", "From 0.88 eV to 1.05 eV, ε₁ is negative for one polarisation and positive for another, and that is the widest of several such stretches. But to count as hyperbolic it has to be larger in size than ε₂ in both, and no such range is 0.05 eV wide. Within that stretch it comes nearest at 0.95 eV, where ε is −5.3 + 25i across c and 4.0 + 20i along c.", "The remaining notes are on the crystal's structure and ground state.", "Learned potentials relaxed some other structures of this formula and put them higher, and DFT didn't calculate them, so one may still be lower."]}, "run_times": {"this_property": ["r²SCAN single point with independent-particle optics (4 atoms, 810 k-points, 405-point k-mesh for the optics, 73 bands, k·p interpolation between the k-points): 42 s on 4 vCPUs (AMD EPYC)."]}}